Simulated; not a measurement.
{"formula": "MoRh2Ir", "space_group": "Cmcm", "property": "Mössbauer parameters", "of": {"nucleus": "193Ir"}, "method": {"name": "r²SCAN", "program": "dft", "known_error": "These runs use's own PAW data, which differ from the ground state's."}, "notes": ["Spin–orbit coupling is left out, which can move the gradients at and beside Ir. In our tests it moved some heavy elements' by next to nothing, and Bi's in Bi₂Se₃ by over half."], "structure": {"cell": {"a": 5.461, "b": 9.5, "c": 4.357}, "sites": [["Mo", "4c", 0, 0.1686, 0.25], ["Rh", "8g", 0.2494, 0.9181, 0.25], ["Ir", "4c", 0, 0.6668, 0.25]], "relaxed_in": "r²SCAN", "starting_structure": "a calculated one from the Open Quantum Materials Database"}, "values": {"sites": {"Ir": {"isomer_shift_mm_per_s": 0.96, "quadrupole_splitting_mm_per_s": -0.63, "Vzz_1e21_V_per_m2": -3.95, "asymmetry": 0.43, "Vzz_axis": "along c"}}}, "ground_state": {"method": "r²SCAN", "program": "dft", "energy_above_hull_meV_per_atom": 3, "magnetic_order": "none"}, "notes_on_the_results": {"notes": ["The parameters are for atoms at rest. Velocities are for the γ ray of 73 keV. The splitting has the sign of eQVzz, for the ground level's tabulated quadrupole moment Q of +751 mb (Stone, IAEA, INDC(NDS)-0833, 2021).", "By Löwdin's projections in the DFT code, Ir's d orbitals hold 7.85 electrons, and dxy + dx²−y² − (dxz + dyz)/2 − dz² is +0.03, with z along the axis of Vzz. These counts move charge from anions to cations, so they compare only between sites with like neighbours, and to about 0.03 electron. A positive imbalance makes Vzz more positive, but uneven p orbitals, which aren't counted, often outweigh it.", "The isomer shift is against Ir metal, from the density at the nucleus by a straight line that is fitted to the measured shifts of 7 sites. So few sites make the known error itself unsure, and five of them are complex ions, which we calculated in salts of our own choice."]}, "run_times": {"this_property": ["r²SCAN single point with electric field gradients (8 atoms, 3,510 k-points): 2.6 min on 4 vCPUs (Intel Xeon).", "r²SCAN single point with electric field gradients on a coarser k-mesh as a check (8 atoms, 1,728 k-points): 41 s on 4 vCPUs (Intel Xeon).", "r²SCAN single point (8 atoms, 864 k-points): 61 s on 4 vCPUs (Intel Xeon).", "Together these used 17 vCPU-minutes."]}}